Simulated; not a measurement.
{"formula": "Ra4PbF10", "space_group": "R-3m", "property": "refractive index and optical absorption", "method": {"name": "r²SCAN by independent particles, moved to HSE06's gap, without excitons, local fields, phonons or spin–orbit coupling", "program": "dft", "known_error": "In our tests on 54 crystals with direct gaps over 1.2 eV, it missed the refractive index measured below the gap by 3% on average, while Abbe numbers were about a quarter too high, and absorption near the edge was often only half the measured."}, "notes": ["If p, d or f levels of Pb form a band edge, spin–orbit coupling mixes them, which can shrink the spread between polarisations.", "The onsets share the error of HSE06's gap. In our tests on ten halides of Tl or Pb, HSE06 without spin–orbit coupling missed the measured gap by 0.3 eV on average, either way.", "In our tests on five halides of Tl or Pb, HSE06's gap with the coupling was 0.4 to 1.0 eV narrower than the measured one.", "Coordinates of k are in the reciprocal axes of the conventional cell.", "The remaining notes are on the crystal's structure and ground state.", "Nearly all the compounds of Ra from which the hull is built are copies of like elements' compounds, so a missing competing phase is likelier than usual.", "Without spin–orbit coupling, the gap in r²SCAN of a halide of Tl or Pb is typically about 10% too narrow.", "With spin–orbit coupling a gap in r²SCAN is usually too narrow, so it needn't be nearer the real one than the gap without."], "caution": "Some of these results are doubtful; see the notes after them.", "values": {"refractive_index_at_long_wavelengths": 1.59, "electronic_permittivity": 2.51, "refractive_index_at_589_nm": 1.6, "birefringence_at_long_wavelengths": 0.002, "birefringence_at_589_nm": 0.003, "abbe_number": 62, "onset_of_direct_absorption_at_1_per_μm_eV": 6.4, "onset_above_band_gap_eV": 0.24, "onset_of_direct_absorption_at_10_per_μm_eV": 6.43, "direct_absorption_at_589_nm_per_μm": 0, "efficiency_of_an_ideal_solar_cell_0.5_μm_thick_by_direct_absorption_percent": 0.0}, "structure": {"cell": {"a": 4.465, "c": 54.28}, "sites": [["Ra", "6c", 0, 0, 0.201], ["Ra", "6c", 0, 0, 0.3968], ["Pb", "3a", 0, 0, 0], ["F", "6c", 0, 0, 0.0461], ["F", "6c", 0, 0, 0.1499], ["F", "6c", 0, 0, 0.2523], ["F", "6c", 0, 0, 0.3463], ["F", "6c", 0, 0, 0.4481]], "relaxed_in": "r²SCAN", "starting_structure": "a guess, made by putting other elements into another crystal's structure, with its cell estimated from like compounds, by learned potentials and a fit to DFT's volumes"}, "ground_state": {"method": "r²SCAN", "program": "dft", "energy_above_hull_meV_per_atom": 11, "magnetic_order": "none"}, "notes_on_the_results": {"notes": ["Every transition is moved up by 0.92 eV, which makes the least direct gap 6.40 eV, as in HSE06. The band gap in HSE06 is 6.16 eV, and without phonons nothing is absorbed between the two.", "The transition across r²SCAN's least direct gap, at the zone-boundary point k = (0.5, 0, 0.5), is allowed: its Kane energy 2|p|²/m is 2.10 eV, as a mean over polarisations (3.1 across c and 0.09 along c).", "Some polarisation reaches 1 per μm at 6.40 eV, and at 6.97 eV all of them do, a spread of 0.57 eV. By axis, it is first reached at 6.40 eV across c and 6.97 eV along c.", "Up to 13 eV, the mean ε₂, smoothed by 0.1 eV, has peaks of 0.92 at 6.9 eV, 1.6 at 7.9 eV, 1.6 at 9.0 eV and 2.7 at 11.9 eV.", "Spin–orbit coupling, which is left out, narrows the least direct gap by 0.48 eV, and may move the onsets by as much."]}, "run_times": {"this_property": ["HSE06 single point with band energies (15 atoms, 25 k-points, bands at 4 k-points): 26 s on 32 vCPUs (Intel Xeon).", "r²SCAN single point with independent-particle optics, 2 runs (15 atoms, 64 k-points): 39 s (1 k-point for the optics, 55 empty bands) and 9.6 min (80 empty bands, k·p interpolation between the k-points) on 4 vCPUs (Intel Xeon).", "Together these used 55 vCPU-minutes."]}}